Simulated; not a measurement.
{"formula": "NiAgIn4", "space_group": "P4/mmm", "property": "Bader charges", "method": {"name": "r²SCAN, with Bader's analysis of the density", "program": "our DFT code", "known_error": "In our tests on over 100 crystals, our DFT code's and VASP's mean charges of an element differed by 0.01 e in the median, and by about 0.3 e at most, in perchlorates, where our DFT code's match a calculation with all the electrons."}, "notes": ["A Bader charge is not an oxidation state: in a salt it's usually smaller, and in an alloy it also counts how the atoms share the space.", "Our own script averages the atoms' charges, and gives any maximum of the density on a bond between two like atoms of a non-metal or metalloid to those atoms.", "Electrons between the atoms, as in an electride, count as an atom's unless the density has a maximum there."], "structure": {"cell": {"a": 4.442, "c": 6.573}, "sites": [["Ni", "1a", 0, 0, 0], ["Ag", "1d", 0.5, 0.5, 0.5], ["In", "4i", 0, 0.5, 0.2293]], "relaxed_in": "r²SCAN", "starting_structure": "a calculated one from the Alexandria database"}, "values": {"mean_charges_e": {"Ni": -0.58, "Ag": -0.61, "In": 0.3}, "mean_basin_volumes_Å3": {"Ni": 16.4, "Ag": 22.6, "In": 22.7}}, "ground_state": {"method": "r²SCAN", "program": "our DFT code", "energy_above_hull_meV_per_atom": 9, "magnetic_order": "none"}, "run_times": {"this_property": ["Our DFT code, r²SCAN single point with Bader charges (6 atoms, 640 k-points): 17 s on 4 vCPUs (AMD EPYC)."]}}